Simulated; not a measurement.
{"title": "Infrared bands before and after a step. First ligand exchange, on amorphous SiO₂ with 4.1 OH per nm²: SiMe₃(NC₄H₈) binds at O–H and loses Me as CH₄", "sort": "first ligand exchange", "process": "Steps of this sort occur in an inhibitor's adsorption for area-selective deposition. These molecules and this surface are one of many combinations that were calculated for comparison, and need not be a working process.", "equation": "O–H* + SiMe₃(NC₄H₈) → O–SiMe₂(NC₄H₈)* + CH₄", "notation": "A star marks what is bound to the surface. Me is methyl and NC₄H₈ is pyrrolidino.", "surface": "amorphous SiO₂ with 4.1 OH per nm²", "molecules": ["SiMe₃(NC₄H₈), trimethyl(pyrrolidino)silane", "CH₄, methane"], "series": [{"series": "on several surfaces: SiMe₃(NC₄H₈) binds at X–H and loses Me as CH₄", "what_changes": "the surface", "here": "amorphous SiO₂ with 4.1 OH per nm²"}, {"series": "on amorphous SiO₂ with 4.1 OH per nm²: a precursor of Si binds at O–H and loses Me as CH₄", "what_changes": "the rest of the precursor", "here": "SiMe₃(NC₄H₈)"}, {"series": "on amorphous SiO₂ with 4.1 OH per nm²: SiMe₃(NC₄H₈) binds at O–H and loses L as HL", "what_changes": "which ligand L reacts", "here": "Me"}], "method": {"structures": "The slab was cut from a glass that the learned potential PET-MAD-S 1.6 quenched from the melt, and that r²SCAN+rVV10 relaxed to zero stress. Its lower part is held, and the cut bonds there are capped with H or OH. That potential chose which silanols to condense, and annealed the top, and r²SCAN+rVV10 then chose among several forms. This is one patch of 1.5 nm² of one glass, whose sites differ from each other and from other patches'. It has strained small rings, and hollows about 5 Å deep. A learned potential (or in a few steps a rule) proposed the step's product, and r²SCAN+rVV10 in our DFT code relaxed it and the surface before the step. Lower forms may exist. The periodic cell is 12.05 by 12.04 Å at 91°, with about 10 Å of vacuum along z. For this record each method relaxed all but the 34 held atoms again, in that same cell, by our quasi-Newton optimiser on VASP's forces, to 0.015 eV/Å unless a doubt says otherwise.", "dft": "Plane-wave PAW DFT in VASP 6.6.1, with a cutoff of 520 eV, the Γ point alone, Gaussian smearing of 0.01 eV, a dipole correction, and no spin unless a note says so. A value is r²SCAN+rVV10's unless it names another method.", "vibrations": "Each method's force constants are from central differences of its forces, at ±0.03 Å, or ±0.015 Å for an H on C, N, O, F or another H. Only the atoms whose positions are listed move: the added and the reacting groups, some other groups whose bond to H the step stretches, shortens or turns, and some of the atoms that hold them. The others are held in place, and atoms that a translation of the slab relates share their constants.", "bands": "A band gathers nearby modes with one assignment, and gives their summed intensity and their mean wavenumber, weighted by the intensities of r²SCAN+rVV10's modes. Another method's modes, and those with every moving H replaced by D, are matched by overlap, and left out where that is poor. Modes under 300 cm⁻¹ aren't given, nor the slab's own, nor most that are dark because like groups move out of phase. A band's coupling is the kinetic energy that the held neighbours would have as free masses, as a share of its own. It's stated from 4%, where the band is less sure, and the band is left out from 8%, or from 30% for a ligand's own motion. Some that are given still lie among the slab's own phonons, and would mix with them.", "assignments": "Our code makes the assignments, by each bond's share of the potential energy and the bends' kinetic energies. Shares are rough for bends, and for bonds in a ring or a bridge, so a name with a share under half is unsure too. “On” lists a group's bonded neighbours, and a dash says nothing of a bond's order. Symmetric and antisymmetric compare a bridge's bonds to like atoms, and otherwise the like bonds of the atom that is named first. A skeletal bend changes the directions of the named atom's bonds to heavy atoms. Its share is scaled down above 1100 cm⁻¹, where such motion is mostly recoil. A group is called hydrogen-bonded if its H points towards a C, N, O or F within 2.2 Å, and weakly so within 2.6 Å. Those limits are 2.3 and 2.9 Å for a heavier chalcogen or halogen, and 1.8 and 2.05 Å for a hydride. A force constant is the Cartesian one between the bond's two atoms, along the bond, and not a valence one.", "intensities": "An intensity is the usual double-harmonic one, per mole of cells, for only the named directions of the field. The normal one is from the slope of the whole cell's dipole, so it includes the slab's screening, and is that for a field in the vacuum. That slope is found from the forces in fields of ±0.1 V/Å in PBEsol, and otherwise from the displacements. The in-plane one sums both directions, from PBEsol's Born charges by perturbation theory, with no dipole correction. These are rough on so few k-points, and what their sum misses zero by is taken off the slab's own heavy atoms. No in-plane one is given for a structure with spin, a gap under 0.5 eV or Born charges that failed our checks, where a band that looks weak may be strong for a field along the surface.", "anharmonicity": "“With anharmonicity” is an estimate for stretches of H, which takes each bond as a Morse oscillator whose exponent is from DFT's forces at ±0.06 Å, with one exponent for all of a carbon's H. It's rough for hydrogen-bonded groups."}, "known_errors": ["Against 27 measured bands of groups on oxides and nitrides, mostly as powders or films, r²SCAN+rVV10's wavenumbers (with anharmonicity for stretches of H, and otherwise harmonic) are a median 1.5% off, or 27 cm⁻¹, with 11 too high. 25 are within 6%, and the worst is 9% off. Of 24 differences of 20 cm⁻¹ or more between like bands, 19 have the right sign, and their median error is 60%. 2 more measured bands couldn't be matched with a calculated one. 1 hadn't finished, and couldn't turn the verdict. That missed our marks, which were a median of 2.5%, nine in ten within 6%, four signs in five, and differences to 50%.", "Intensities weren't checked on surfaces. In 21 measured bands of 8 small gases, r²SCAN+rVV10's are a median 18% off, and lie between 0.7 and 1.6 times the measured ones, which are themselves unsure by 10 to 20%.", "On 10 structures, letting one more shell of atoms move moved the bands above 1200 cm⁻¹ by a median of under 0.1% (at most 0.9%), and moved or split the lower ones by a median 0.7% (at most 7.4%). The former's intensities of over 10 km/mol changed by a median of under 1% (at most 87%).", "On 10 structures, a cutoff of 800 eV with finer grids (or on a metal a finer k-mesh and semicore shells) moved the bands above 1200 cm⁻¹ by a median 0.4% (at most 0.9%), and moved or split the lower ones by a median 0.2% (at most 2.1%). The former's intensities of over 10 km/mol changed by a median 3% (at most 25%).", "Wavenumbers are unscaled, and are for this one structure at rest, with its periodic images moving in phase. Overtones, Fermi resonances, line widths, temperature, other conformers and sites, and coupling to groups that are held are all left out."], "before_the_step": {"moving_atoms": "Si₄H₄O₄", "modes_given": "13 of 36", "bands": [{"assignment": "O–H stretch of OH on Si", "at": "O92 O98", "modes": 2, "harmonic_per_cm": {"r²SCAN+rVV10": 3847, "rev-vdW-DF2": 3717, "PBEsol": 3741}, "range_per_cm": [3844, 3851], "by_field_per_cm": {"normal": 3850, "in_plane": 3845}, "with_anharmonicity_per_cm": 3663, "harmonic_with_D_per_cm": 2802, "bond_Å": {"r²SCAN+rVV10": 0.96, "rev-vdW-DF2": 0.97, "PBEsol": 0.97}, "force_constant_eV_per_Å2": 50.7}, {"assignment": "O–H stretch of hydrogen-bonded OH on Si", "at": "O100", "modes": 1, "harmonic_per_cm": {"r²SCAN+rVV10": 3607, "rev-vdW-DF2": 3443, "PBEsol": 3332}, "with_anharmonicity_per_cm": 3393, "harmonic_with_D_per_cm": 2626, "normal_intensity_km_per_mol": {"r²SCAN+rVV10": 0.3, "rev-vdW-DF2": 0.0, "PBEsol": 1.4}, "bond_Å": {"r²SCAN+rVV10": 0.972, "rev-vdW-DF2": 0.985, "PBEsol": 0.994}, "force_constant_eV_per_Å2": 44.3, "hydrogen_bond": "1.89 Å from H to O"}, {"assignment": "O–H stretch of hydrogen-bonded OH on Si", "at": "O96", "modes": 1, "harmonic_per_cm": {"r²SCAN+rVV10": 3516, "rev-vdW-DF2": 3373, "PBEsol": 3269}, "with_anharmonicity_per_cm": 3277, "harmonic_with_D_per_cm": 2565, "bond_Å": {"r²SCAN+rVV10": 0.973, "rev-vdW-DF2": 0.985, "PBEsol": 0.993}, "force_constant_eV_per_Å2": 42.7, "hydrogen_bond": "1.70 Å from H to O"}, {"assignment": "bend of OH on Si", "at": "O100", "modes": 1, "harmonic_per_cm": {"r²SCAN+rVV10": 1073, "rev-vdW-DF2": 1074, "PBEsol": 1121}, "harmonic_with_D_per_cm": 827}, {"assignment": "Si–O stretch of OH on Si", "at": "O92 O96 O98 O100", "share_percent": 79, "mixed_with": "motion of the slab's own bonds (16%)", "modes": 4, "harmonic_per_cm": {"r²SCAN+rVV10": 973, "rev-vdW-DF2": 945, "PBEsol": 960}, "range_per_cm": [947, 987], "by_field_per_cm": {"normal": 978, "in_plane": 970}, "harmonic_with_D_per_cm": 960, "bond_Å": {"r²SCAN+rVV10": 1.618, "rev-vdW-DF2": 1.631, "PBEsol": 1.628}, "force_constant_eV_per_Å2": 28.2}, {"assignment": "bend of OH on Si", "at": "O98", "modes": 1, "harmonic_per_cm": {"r²SCAN+rVV10": 921, "rev-vdW-DF2": 911, "PBEsol": 908}}, {"assignment": "bend of OH on Si", "at": "O92 O96", "share_percent": 59, "mixed_with": "Si–O stretch of OH on Si (18%); motion of the slab's own bonds (18%)", "modes": 2, "harmonic_per_cm": {"r²SCAN+rVV10": 862, "rev-vdW-DF2": 846, "PBEsol": 843}, "range_per_cm": [846, 878], "by_field_per_cm": {"normal": 853, "in_plane": 863}}, {"assignment": "torsion of OH on Si", "at": "O100", "coupling_percent": 7, "modes": 1, "harmonic_per_cm": {"r²SCAN+rVV10": 528, "rev-vdW-DF2": 544}, "harmonic_with_D_per_cm": 387}], "strongest_left_out_for_their_coupling": ["torsion of OH on Si", "skeletal bend at Si on four O"], "agreement": "rev-vdW-DF2's wavenumbers lie a mean 1.8% below r²SCAN+rVV10's, and it agrees on the order of 6 of 6 pairs of bands 20 to 200 cm⁻¹ apart. PBEsol's wavenumbers lie a mean 2.6% below r²SCAN+rVV10's, and it agrees on the order of 6 of 6 pairs of bands 20 to 200 cm⁻¹ apart.", "positions_Å": "Si71 10.34 0.70 13.23; Si72 8.27 6.40 13.46; Si74 7.40 1.83 13.58; Si79 11.20 6.58 13.61; O92 11.33 0.78 14.50; H93 11.51 1.64 14.88; O96 8.53 5.05 14.32; H97 7.86 4.39 14.56; O98 7.22 2.84 14.85; H99 7.03 2.46 15.71; O100 11.26 5.30 14.60; H101 10.37 4.94 14.76"}, "after_the_step": {"moving_atoms": "Si₅C₆H₁₇NO₄", "modes_given": "62 of 99", "bands": [{"assignment": "O–H stretch of hydrogen-bonded OH on Si", "at": "O96 O98", "modes": 1, "harmonic_per_cm": {"r²SCAN+rVV10": 3418, "rev-vdW-DF2": 3249}, "with_anharmonicity_per_cm": 3169, "harmonic_with_D_per_cm": 2490, "bond_Å": {"r²SCAN+rVV10": 0.982, "rev-vdW-DF2": 0.997}, "force_constant_eV_per_Å2": 39.7, "hydrogen_bond": "1.76 Å from H to O"}, {"assignment": "O–H stretch of hydrogen-bonded OH on Si", "at": "O98", "modes": 1, "harmonic_per_cm": {"r²SCAN+rVV10": 3343, "rev-vdW-DF2": 3177}, "with_anharmonicity_per_cm": 3086, "harmonic_with_D_per_cm": 2439, "normal_intensity_km_per_mol": {"r²SCAN+rVV10": 0.3, "rev-vdW-DF2": 1.2}, "bond_Å": {"r²SCAN+rVV10": 0.983, "rev-vdW-DF2": 0.997}, "force_constant_eV_per_Å2": 39.3, "hydrogen_bond": "1.66 Å from H to O"}, {"assignment": "antisymmetric C–H stretch of CH₃ on Si", "at": "C103 C111", "modes": 4, "harmonic_per_cm": {"r²SCAN+rVV10": 3105, "rev-vdW-DF2": 3019}, "range_per_cm": [3098, 3109], "with_anharmonicity_per_cm": 2978, "harmonic_with_D_per_cm": 2296, "normal_intensity_km_per_mol": {"r²SCAN+rVV10": 8.5, "rev-vdW-DF2": 11}, "bond_Å": {"r²SCAN+rVV10": 1.094, "rev-vdW-DF2": 1.102}, "force_constant_eV_per_Å2": 30.2}, {"assignment": "antisymmetric C–H stretch of CH₂ on two C", "at": "C115 C116", "share_percent": 73, "modes": 2, "harmonic_per_cm": {"r²SCAN+rVV10": 3103, "rev-vdW-DF2": 3019}, "range_per_cm": [3097, 3103], "with_anharmonicity_per_cm": 2975, "harmonic_with_D_per_cm": 2300, "normal_intensity_km_per_mol": {"r²SCAN+rVV10": 15, "rev-vdW-DF2": 8.6}, "bond_Å": {"r²SCAN+rVV10": 1.092, "rev-vdW-DF2": 1.101}, "force_constant_eV_per_Å2": 30.1}, {"assignment": "C–H stretch of CH₂ on C and N", "at": "C117 C119", "share_percent": 73, "mixed_with": "antisymmetric C–H stretch of CH₂ on two C (23%)", "modes": 2, "harmonic_per_cm": {"r²SCAN+rVV10": 3076, "rev-vdW-DF2": 2993}, "range_per_cm": [3068, 3087], "with_anharmonicity_per_cm": 2944, "harmonic_with_D_per_cm": 2278, "normal_intensity_km_per_mol": {"r²SCAN+rVV10": 2.8, "rev-vdW-DF2": 1.8}, "bond_Å": {"r²SCAN+rVV10": 1.093, "rev-vdW-DF2": 1.101}, "force_constant_eV_per_Å2": 29.7}, {"assignment": "symmetric C–H stretch of CH₂ on two C", "at": "C115 C116", "modes": 2, "harmonic_per_cm": {"r²SCAN+rVV10": 3027, "rev-vdW-DF2": 2950}, "range_per_cm": [3026, 3038], "with_anharmonicity_per_cm": 2899, "harmonic_with_D_per_cm": 2208, "normal_intensity_km_per_mol": {"r²SCAN+rVV10": 4.4, "rev-vdW-DF2": 3.3}, "bond_Å": {"r²SCAN+rVV10": 1.095, "rev-vdW-DF2": 1.103}, "force_constant_eV_per_Å2": 29.4}, {"assignment": "symmetric C–H stretch of CH₃ on Si", "at": "C103 C111", "modes": 2, "harmonic_per_cm": {"r²SCAN+rVV10": 3021, "rev-vdW-DF2": 2943}, "with_anharmonicity_per_cm": 2895, "harmonic_with_D_per_cm": 2171, "normal_intensity_km_per_mol": {"r²SCAN+rVV10": 0.9, "rev-vdW-DF2": 1.1}, "bond_Å": {"r²SCAN+rVV10": 1.094, "rev-vdW-DF2": 1.102}, "force_constant_eV_per_Å2": 30.1}, {"assignment": "C–H stretch of CH₂ on C and N", "at": "C117", "modes": 1, "harmonic_per_cm": {"r²SCAN+rVV10": 3015, "rev-vdW-DF2": 2937}, "with_anharmonicity_per_cm": 2887, "harmonic_with_D_per_cm": 2199, "normal_intensity_km_per_mol": {"r²SCAN+rVV10": 5.5, "rev-vdW-DF2": 3.7}, "bond_Å": {"r²SCAN+rVV10": 1.096, "rev-vdW-DF2": 1.104}, "force_constant_eV_per_Å2": 29.0}, {"assignment": "C–H stretch of CH₂ on C and N", "at": "C119", "modes": 1, "harmonic_per_cm": {"r²SCAN+rVV10": 2979, "rev-vdW-DF2": 2902}, "with_anharmonicity_per_cm": 2844, "harmonic_with_D_per_cm": 2172, "normal_intensity_km_per_mol": {"r²SCAN+rVV10": 21, "rev-vdW-DF2": 19}, "bond_Å": {"r²SCAN+rVV10": 1.099, "rev-vdW-DF2": 1.107}, "force_constant_eV_per_Å2": 28.0}, {"assignment": "O–H stretch of hydrogen-bonded OH on Si", "at": "O100", "modes": 1, "harmonic_per_cm": {"r²SCAN+rVV10": 2306, "rev-vdW-DF2": 1984}, "harmonic_with_D_per_cm": 1715, "bond_Å": {"r²SCAN+rVV10": 1.042, "rev-vdW-DF2": 1.071}, "force_constant_eV_per_Å2": 20.7, "hydrogen_bond": "1.60 Å from H to N"}, {"assignment": "scissor of CH₂ on C and N", "at": "C117 C119", "modes": 2, "harmonic_per_cm": {"r²SCAN+rVV10": 1500, "rev-vdW-DF2": 1458}, "range_per_cm": [1498, 1510], "normal_intensity_km_per_mol": {"r²SCAN+rVV10": 0.7, "rev-vdW-DF2": 0.8}}, {"assignment": "scissor of CH₂ on two C", "at": "C115 C116", "modes": 2, "harmonic_per_cm": {"r²SCAN+rVV10": 1480, "rev-vdW-DF2": 1439}, "range_per_cm": [1476, 1482], "harmonic_with_D_per_cm": 1082, "normal_intensity_km_per_mol": {"r²SCAN+rVV10": 0.1, "rev-vdW-DF2": 0.0}}, {"assignment": "antisymmetric deformation of CH₃ on Si", "at": "C103 C111", "modes": 4, "harmonic_per_cm": {"r²SCAN+rVV10": 1444, "rev-vdW-DF2": 1404}, "range_per_cm": [1427, 1448], "harmonic_with_D_per_cm": 1041, "normal_intensity_km_per_mol": {"r²SCAN+rVV10": 8.8, "rev-vdW-DF2": 7.9}}, {"assignment": "wag of CH₂ on C and N", "at": "C117 C119", "share_percent": 68, "modes": 2, "harmonic_per_cm": {"r²SCAN+rVV10": 1356, "rev-vdW-DF2": 1318}, "range_per_cm": [1344, 1366], "normal_intensity_km_per_mol": {"r²SCAN+rVV10": 0.1, "rev-vdW-DF2": 0.6}}, {"assignment": "wag of CH₂ on two C", "at": "C115 C116", "share_percent": 56, "mixed_with": "wag of CH₂ on C and N (16%)", "modes": 2, "harmonic_per_cm": {"r²SCAN+rVV10": 1329, "rev-vdW-DF2": 1291}, "range_per_cm": [1308, 1337], "normal_intensity_km_per_mol": {"r²SCAN+rVV10": 1.3, "rev-vdW-DF2": 1.3}}, {"assignment": "umbrella of CH₃ on Si", "at": "C103 C111", "share_percent": 64, "mixed_with": "twist of CH₂ on C and N (15%)", "modes": 3, "harmonic_per_cm": {"r²SCAN+rVV10": 1277, "rev-vdW-DF2": 1246}, "range_per_cm": [1272, 1280], "harmonic_with_D_per_cm": 1015, "normal_intensity_km_per_mol": {"r²SCAN+rVV10": 28, "rev-vdW-DF2": 38}}, {"assignment": "twist of CH₂ on C and N", "at": "C117", "share_percent": 55, "mixed_with": "bend of OH on Si (15%)", "modes": 1, "harmonic_per_cm": {"r²SCAN+rVV10": 1264, "rev-vdW-DF2": 1222}, "normal_intensity_km_per_mol": {"r²SCAN+rVV10": 11, "rev-vdW-DF2": 0.2}}, {"assignment": "bend of OH on Si", "at": "O96 O100", "share_percent": 62, "mixed_with": "twist of CH₂ on C and N (17%)", "modes": 1, "harmonic_per_cm": {"r²SCAN+rVV10": 1258, "rev-vdW-DF2": 1273}}, {"assignment": "twist of CH₂ on C and N", "at": "C119", "share_percent": 25, "mixed_with": "twist of CH₂ on two C (20%); rock of CH₂ on C and N (20%)", "modes": 1, "harmonic_per_cm": {"r²SCAN+rVV10": 1201, "rev-vdW-DF2": 1163}, "normal_intensity_km_per_mol": {"r²SCAN+rVV10": 0.2, "rev-vdW-DF2": 2.1}}, {"assignment": "twist of CH₂ on two C", "at": "C115", "share_percent": 26, "mixed_with": "twist of CH₂ on C and N (16%)", "modes": 1, "harmonic_per_cm": {"r²SCAN+rVV10": 1197, "rev-vdW-DF2": 1168}, "normal_intensity_km_per_mol": {"r²SCAN+rVV10": 0.2, "rev-vdW-DF2": 10}}, {"assignment": "bend of OH on Si", "at": "O96 O100", "share_percent": 57, "modes": 1, "harmonic_per_cm": {"r²SCAN+rVV10": 1170, "rev-vdW-DF2": 1175}}, {"assignment": "rock of CH₂ on C and N", "at": "C117 C119", "share_percent": 38, "mixed_with": "rock of CH₂ on two C (20%); bend of OH on Si (18%)", "modes": 1, "harmonic_per_cm": {"r²SCAN+rVV10": 1148, "rev-vdW-DF2": 1143}}, {"assignment": "antisymmetric Si–O stretch of O on two Si", "at": "O92", "modes": 1, "harmonic_per_cm": {"r²SCAN+rVV10": 1133, "rev-vdW-DF2": 1093}, "harmonic_with_D_per_cm": 1138, "bond_Å": {"r²SCAN+rVV10": 1.618, "rev-vdW-DF2": 1.631}, "force_constant_eV_per_Å2": 26.1}, {"assignment": "torsion of OH on Si", "at": "O100", "share_percent": 45, "mixed_with": "rock of CH₂ on C and N (23%)", "modes": 1, "harmonic_per_cm": {"r²SCAN+rVV10": 1114, "rev-vdW-DF2": 1096}}, {"assignment": "bend of OH on Si", "at": "O98", "share_percent": 61, "mixed_with": "Si–O stretch of OH on Si (23%)", "modes": 1, "harmonic_per_cm": {"r²SCAN+rVV10": 1072, "rev-vdW-DF2": 1056}, "harmonic_with_D_per_cm": 799}, {"assignment": "antisymmetric N–C stretch of CH₂ on C and N", "at": "C117 C119", "share_percent": 22, "mixed_with": "skeletal bend at CH₂ on two C (16%)", "modes": 2, "harmonic_per_cm": {"r²SCAN+rVV10": 1060, "rev-vdW-DF2": 1032}, "range_per_cm": [1052, 1062], "bond_Å": {"r²SCAN+rVV10": 1.496, "rev-vdW-DF2": 1.503}, "force_constant_eV_per_Å2": 14.0}, {"assignment": "Si–O stretch of OH on Si", "at": "O98 O100", "share_percent": 73, "modes": 2, "harmonic_per_cm": {"r²SCAN+rVV10": 1000, "rev-vdW-DF2": 974}, "range_per_cm": [979, 1004], "harmonic_with_D_per_cm": 1009, "bond_Å": {"r²SCAN+rVV10": 1.605, "rev-vdW-DF2": 1.617}, "force_constant_eV_per_Å2": 29.3}, {"assignment": "rock of CH₂ on C and N", "at": "C117 C119", "share_percent": 28, "modes": 2, "harmonic_per_cm": {"r²SCAN+rVV10": 969, "rev-vdW-DF2": 939}, "range_per_cm": [964, 973], "normal_intensity_km_per_mol": {"r²SCAN+rVV10": 0.4, "rev-vdW-DF2": 0.6}}, {"assignment": "Si–O stretch of OH on Si", "at": "O96", "share_percent": 70, "modes": 1, "harmonic_per_cm": {"r²SCAN+rVV10": 933, "rev-vdW-DF2": 904}, "bond_Å": {"r²SCAN+rVV10": 1.626, "rev-vdW-DF2": 1.639}, "force_constant_eV_per_Å2": 25.8}, {"assignment": "C–C stretch of CH₂ on C and N", "at": "C119", "share_percent": 19, "mixed_with": "Si–O stretch of OH on Si (18%)", "modes": 1, "harmonic_per_cm": {"r²SCAN+rVV10": 932, "rev-vdW-DF2": 910}, "bond_Å": {"r²SCAN+rVV10": 1.522, "rev-vdW-DF2": 1.528}, "force_constant_eV_per_Å2": 17.1}, {"assignment": "twist of CH₂ on two C", "at": "C115 C116", "share_percent": 22, "mixed_with": "C–C stretch of CH₂ on C and N (18%); rock of CH₂ on C and N (16%)", "modes": 1, "harmonic_per_cm": {"r²SCAN+rVV10": 920, "rev-vdW-DF2": 897}, "normal_intensity_km_per_mol": {"r²SCAN+rVV10": 0.7, "rev-vdW-DF2": 1.1}}, {"assignment": "rock of CH₂ on two C", "at": "C115 C116", "share_percent": 33, "mixed_with": "rock of CH₂ on C and N (20%)", "modes": 2, "harmonic_per_cm": {"r²SCAN+rVV10": 857, "rev-vdW-DF2": 832}, "range_per_cm": [853, 885], "normal_intensity_km_per_mol": {"r²SCAN+rVV10": 0.9, "rev-vdW-DF2": 5.6}}, {"assignment": "rock of CH₃ on Si", "at": "C103 C111", "share_percent": 65, "modes": 2, "harmonic_per_cm": {"r²SCAN+rVV10": 847, "rev-vdW-DF2": 830}, "range_per_cm": [825, 852]}, {"assignment": "antisymmetric Si–C stretch of CH₃ on Si", "at": "C103 C111", "share_percent": 48, "mixed_with": "rock of CH₃ on Si (19%); skeletal bend at Si on two C, N and O (19%)", "modes": 1, "harmonic_per_cm": {"r²SCAN+rVV10": 806, "rev-vdW-DF2": 788}, "harmonic_with_D_per_cm": 725, "bond_Å": {"r²SCAN+rVV10": 1.851, "rev-vdW-DF2": 1.862}, "force_constant_eV_per_Å2": 15.8}, {"assignment": "torsion of OH on Si", "at": "O98", "share_percent": 49, "mixed_with": "motion of the slab's own bonds (18%)", "coupling_percent": 4, "modes": 1, "harmonic_per_cm": {"r²SCAN+rVV10": 799, "rev-vdW-DF2": 795}, "normal_intensity_km_per_mol": {"r²SCAN+rVV10": 0.0, "rev-vdW-DF2": 0.8}}, {"assignment": "rock of CH₃ on Si", "at": "C103 C111", "share_percent": 27, "mixed_with": "motion of the slab's own bonds (29%)", "modes": 3, "harmonic_per_cm": {"r²SCAN+rVV10": 748, "rev-vdW-DF2": 727}, "range_per_cm": [730, 749], "harmonic_with_D_per_cm": 605}, {"assignment": "rock of CH₃ on Si", "at": "C103 C111", "share_percent": 60, "mixed_with": "antisymmetric Si–C stretch of CH₃ on Si (31%)", "modes": 1, "harmonic_per_cm": {"r²SCAN+rVV10": 684, "rev-vdW-DF2": 673}, "harmonic_with_D_per_cm": 546, "normal_intensity_km_per_mol": {"r²SCAN+rVV10": 0.0, "rev-vdW-DF2": 2.0}}, {"assignment": "rock of CH₂ on two C", "at": "C115 C116", "share_percent": 53, "mixed_with": "skeletal bend at CH₂ on two C (18%)", "modes": 1, "harmonic_per_cm": {"r²SCAN+rVV10": 577, "rev-vdW-DF2": 562}, "harmonic_with_D_per_cm": 473, "normal_intensity_km_per_mol": {"r²SCAN+rVV10": 0.0, "rev-vdW-DF2": 0.1}}, {"assignment": "Si–N stretch of N on two C and Si", "at": "N118", "share_percent": 30, "mixed_with": "skeletal bend at Si on two C, N and O (23%); skeletal bend at N on two C and Si (20%)", "coupling_percent": 6, "modes": 1, "harmonic_per_cm": {"r²SCAN+rVV10": 477, "rev-vdW-DF2": 465}, "harmonic_with_D_per_cm": 426, "bond_Å": {"r²SCAN+rVV10": 1.765, "rev-vdW-DF2": 1.783}, "force_constant_eV_per_Å2": 15.9}], "strongest_left_out_for_their_coupling": ["symmetric Si–C stretch of CH₃ on Si", "skeletal bend at Si on two C, N and O"], "agreement": "rev-vdW-DF2's wavenumbers lie a mean 2.7% below r²SCAN+rVV10's, and it agrees on the order of 155 of 157 pairs of bands 20 to 200 cm⁻¹ apart.", "positions_Å": "Si71 10.29 0.75 13.25; Si72 8.28 6.45 13.48; Si74 7.35 1.89 13.62; Si79 11.22 6.49 13.61; O92 11.20 0.94 14.55; O96 8.38 5.10 14.38; H97 9.32 4.93 14.63; O98 7.22 2.82 14.91; H99 7.52 3.74 14.80; O100 11.09 5.20 14.56; H101 11.71 4.38 14.73; Si102 11.71 1.80 15.85; C103 10.28 2.45 16.83; H104 9.57 2.99 16.20; H105 9.73 1.63 17.31; H106 10.62 3.13 17.62; C111 12.80 0.67 16.83; H112 13.69 0.38 16.27; H113 13.13 1.11 17.77; H114 12.25 -0.25 17.07; C115 14.49 4.63 15.36; C116 14.89 3.52 14.40; C117 13.57 2.81 14.10; N118 12.64 3.17 15.22; C119 13.42 3.96 16.21; H120 15.32 5.01 15.95; H121 14.05 5.48 14.82; H122 15.37 3.89 13.49; H123 15.59 2.84 14.89; H124 13.12 3.14 13.17; H125 13.70 1.72 14.02; H126 13.90 3.31 16.96; H127 12.76 4.66 16.73"}, "difference_spectrum": {"about": "r²SCAN+rVV10's harmonic spectrum of the moving groups alone, after the step less before, for a field along the normal, with Gaussian lines 20 cm⁻¹ wide at half height. These are its largest peaks above 1030 cm⁻¹ that come from the bands given, each as the km/mol of one line of the same height. A band that only shifts makes a loss beside a gain, though one of the two can be too low or too weak to be listed. Gases aren't included. Nor are any groups that were held, whose intensities can change by as much or more, as an adsorbate screens or turns them.", "peaks": [{"per_cm": 3850, "mostly": "O–H stretch of OH on Si"}, {"per_cm": 3516, "mostly": "O–H stretch of hydrogen-bonded OH on Si"}, {"per_cm": 3418, "mostly": "O–H stretch of hydrogen-bonded OH on Si"}, {"per_cm": 3104, "mostly": "antisymmetric C–H stretch of CH₂ on two C"}, {"per_cm": 3020, "gain": 8.6, "mostly": "C–H stretch of CH₂ on C and N"}, {"per_cm": 2979, "gain": 21, "mostly": "C–H stretch of CH₂ on C and N"}, {"per_cm": 2306, "mostly": "O–H stretch of hydrogen-bonded OH on Si"}, {"per_cm": 1446, "gain": 7.6, "mostly": "antisymmetric deformation of CH₃ on Si"}, {"per_cm": 1261, "mostly": "bend of OH on Si"}, {"per_cm": 1169, "mostly": "bend of OH on Si"}, {"per_cm": 1133, "mostly": "antisymmetric Si–O stretch of O on two Si"}, {"per_cm": 1059, "mostly": "antisymmetric N–C stretch of CH₂ on C and N"}]}, "notes": ["PBEsol gives no values after the step. It relaxed to another structure than r²SCAN+rVV10's, in which H101–N118 formed, and O100–H101 parted."], "run_times": ["r²SCAN+rVV10 relaxation in VASP, after a rough warm-up in PBEsol, 2 runs (101 to 122 atoms): 1,249 to 1,261 s each on 32 vCPUs (AMD EPYC, Intel Xeon).", "r²SCAN+rVV10 force constants and dipole derivatives by finite differences in VASP, after a rough warm-up in PBEsol, 18 runs (101 to 122 atoms): 1,136 to 7,401 s each on 32 vCPUs (AMD EPYC, Intel Xeon).", "rev-vdW-DF2 relaxation in VASP, after a rough warm-up in PBEsol, 2 runs (101 to 122 atoms): 988 to 2,200 s each on 16 vCPUs (AMD EPYC, Intel Xeon).", "rev-vdW-DF2 force constants and dipole derivatives by finite differences in VASP, after a rough warm-up in PBEsol, 13 runs (101 to 122 atoms): 728 to 8,651 s each on 16 vCPUs (AMD EPYC, Intel Xeon).", "PBEsol relaxation in VASP, after a rough warm-up in PBEsol, 2 runs (101 to 122 atoms): 1,516 to 11,885 s each on 16 vCPUs (AMD EPYC, Intel Xeon).", "PBEsol force constants and dipole derivatives by finite differences in VASP, after a rough warm-up in PBEsol, 13 runs (101 to 122 atoms): 426 to 3,272 s each on 16 vCPUs (AMD EPYC, Intel Xeon).", "PBEsol Born charges by perturbation theory in VASP, after a rough warm-up in PBEsol, 2 runs (101 to 122 atoms): 4,600 to 6,532 s each on 16 vCPUs (AMD EPYC).", "PBEsol forces in two fields along the normal in VASP, after a rough warm-up in PBEsol, 2 runs (101 to 122 atoms): 231 to 326 s each on 16 vCPUs (AMD EPYC)."]}